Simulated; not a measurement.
{"formula": "Ni2MnCl6", "space_group": "C2/m", "property": "effective masses", "method": {"name": "r²SCAN+U+rVV10 without spin–orbit coupling or phonons, as the bare bands' conductivity masses, averaged over each edge's carriers at 300 K", "program": "The DFT code and BoltzTraP2 26.3.1"}, "notes": ["A carrier's mass is the harmonic mean over directions.", "The distance to the next band is the least at one k-point, among the states within 0.1 eV of the edge.", "The moments are held in their order, which a real crystal may have lost at 300 K. Another order, even of nearly the same energy, can halve or double a heavy mass.", "Values are capped at 50 mₑ. A heavier mass is only rough, and the interpolation's noise can make it far too light.", "These masses can depend strongly on the U, and with the same U two codes differed by a quarter in one of our tests. Real carriers in such a crystal may hop as small polarons, which are left out.", "The remaining notes are on the crystal's structure and ground state.", "In our tests on five chlorides and bromides, the gap in r²SCAN with a U was up to 1.5 eV too narrow.", "r²SCAN+U+rVV10 can choose the wrong magnetic order, or give one to a crystal that really has none."], "caution": "Some of these results are doubtful; see the notes after them.", "values": {"electron_mass_mₑ": 6.5, "electron_masses_by_direction_mₑ": {"along b": 2.8, "at 25° from [101]": 11, "along [10−1]": "over 50"}, "electron_mass_within_layers_mₑ": 4.4, "electron_density_of_states_mass_mₑ": 13, "effective_density_of_conduction_states_at_300_K_per_cm3": 1.2e+21, "distance_to_the_next_conduction_band_of_its_spin_eV": 0.0, "hole_mass_mₑ": 2.6, "hole_masses_by_direction_mₑ": {"along b": 0.89, "at 25° from [101]": 41, "along [10−1]": "over 50"}, "hole_mass_within_layers_mₑ": 1.7, "hole_density_of_states_mass_mₑ": 5.1, "effective_density_of_valence_states_at_300_K_per_cm3": 2.9e+20, "distance_to_the_next_valence_band_of_its_spin_eV": 0.04}, "structure": {"cell": {"a": 13.111, "b": 3.532, "c": 8.443, "beta": 105.43}, "sites": [["Ni", "4i", 0.3318, 0, 0.6627], ["Mn", "2a", 0, 0, 0], ["Cl", "4i", 0.0382, 0, 0.3105], ["Cl", "4i", 0.2982, 0, 0.3691], ["Cl", "4i", 0.3591, 0, 0.9576]], "relaxed_in": "r²SCAN+U+rVV10 (U = 2.4 eV on Ni and 1.7 eV on Mn)", "starting_structure": "a calculated one from the Alexandria database"}, "ground_state": {"method": "r²SCAN+U+rVV10", "program": "dft", "energy_above_hull_meV_per_atom": 9, "magnetic_order": "antiferromagnetic"}, "notes_on_the_results": {"notes": ["Electrons: 2.75 mₑ along b, 10.6 at 25° from [101] and 220 along [10−1], with a harmonic mean of 6.48. Within the layers the mass runs from 2.75 mₑ along b to 10.6 at 25° from [101], with a harmonic mean of 4.37. Their density-of-states mass, with all bands and valleys, is 13.1 mₑ. At the edge's own wavevector, the next band of its spin lies 0.05 eV higher. Among the states within 0.1 eV of the edge, that vertical distance falls to zero.", "Holes: 0.89 mₑ along b, 40.9 at 25° from [101] and 2700 along [10−1], with a harmonic mean of 2.61. Within the layers the mass runs from 0.89 mₑ along b to 40.9 at 25° from [101], with a harmonic mean of 1.74. Their density-of-states mass, with all bands and valleys, is 5.15 mₑ. At the edge's own wavevector, the next band of its spin lies 0.11 eV lower. Among the states within 0.1 eV of the edge, that vertical distance falls to about 0.04 eV.", "The magnetic cell is twice as large as the crystal's primitive cell. That folds the bands, so the next band can be the same one, brought from another wavevector."], "on_the_method": {"known_error": "We have no test on magnets or on bands as narrow as its electrons', whose masses depend strongly on the functional and the U, and whose real carriers often hop as small polarons."}}, "run_times": {"this_property": ["r²SCAN+U+rVV10 single point with band energies, 6 runs (18 atoms, 135 k-points, spin-polarised): from 20 s (bands at 1 k-point) to 1.8 min (bands at 320 k-points) on 16 vCPUs (Intel Xeon), summing to 6.2 min.", "BoltzTraP2, band interpolation and Boltzmann transport (18 atoms, 12 bands, 528 irreducible k-points): 5 s on 4 vCPUs (AMD EPYC).", "Together these used 1.7 vCPU-hours."]}}